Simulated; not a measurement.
{"material": "amorphous SiO₂/largely crystalline HfO₂ with an oxide layer of 75% Ce and 25% Ac", "family": "dipole layers between amorphous silica and largely crystalline hafnia", "design": {"dopant": "Ac", "codopant": "Ce", "share": 75}, "added_cations_1e14_per_cm2": {"Ac": 1.81, "Ce": 5.44}, "method": "Learned potentials made this structure. NEP89 quenched the two films, and PET-MAD relaxed them, and then, with every mass set to 25 u, melted the middle of the stack at 5000 K, held it at 3200 K for 4.5 ps, cooled it to 1400 K in 9 ps and then to 100 K, and relaxed it. r²SCAN at 500 eV (PAW, Γ point, dipole correction) then relaxed it for up to 12 steps, towards 0.12 eV/Å. Atoms tagged 0 stayed where the potentials put them, and those tagged 2 moved as one body. The undoped stacks' and crystalline oxides' values were calculated beforehand in the DFT code, with the same PAW files. A threshold shift is the vacuum step of a blank, which is the same stack with a layer of HfO₂, less this stack's.", "check_against_measurements": "This method missed its check: for six elements, differences between mean shifts were 0.32 V off, where 0.25 was allowed and predicting no change gives 0.44. That supports a large change's direction, and not its size. The other quantities are unchecked. No measured shift was compared for Ac. No measured shift was compared for Ce.", "limits": "There is no silicon channel, gate metal or fixed charge, and the layer was put at the interface by hand. The potentials have no explicit long-range electrostatics. PET-MAD's energies favour large dipoles more than r²SCAN's do, so it probably exaggerates differences between layers. The slab's free faces can set its gap. The melt's height is fixed by an assumed volume for each oxide, which the added thickness mostly repeats.", "note": "This is one small glass. Its step scatters from glass to glass by 0.6 to 1.2 V, depending on the layer, so only the mean of many is a prediction. A state's shares are as the DFT code divides it among the atoms, and another division would give other shares.", "zero_of_the_shifts": "The blank only adds HfO₂ to HfO₂, which should shift nothing, yet its vacuum step lies 0.26 ± 0.05 V from that of the stack with no layer, for an unknown cause. So the zero of these shifts is unsure by about that much, and those from the blank were mostly more negative than the measured ones.", "threshold_shift_of_all_cells_V": {"mean": -0.595, "standard_error": 0.069, "cells": 121, "mean_from_the_stack_with_no_layer": -0.328}, "r2SCAN": {"vacuum_step_hafnia_less_silica_eV": 0.235, "slab_gap_eV": 1.463, "highest_filled_state_shares": {"Si": 0.0, "O": 0.95, "Hf": 0.05, "Ac": 0.0, "Ce": 0.0}, "lowest_empty_state_shares": {"Si": 0.0, "O": 0.03, "Hf": 0.0, "Ac": 0.0, "Ce": 0.97}, "threshold_shift_V": -2.168, "largest_force_left_eV_per_angstrom": 0.112, "dopants": {"Ac": {"effective_coordination_number": 4.99, "oxygen_bond_angstrom": 2.48, "share_of_its_oxygens_on_Si": 0.45, "share_of_its_oxygens_on_Hf": 0.36}, "Ce": {"effective_coordination_number": 5.45, "oxygen_bond_angstrom": 2.262, "share_of_its_oxygens_on_Si": 0.31, "share_of_its_oxygens_on_Hf": 0.58}}, "Si_O_Si_bridges": 42, "oxygens_on_one_Si": 11, "O_O_bonds": 0}, "structure_from_the_learned_potentials": {"cell_angstrom": [10.5, 10.5, 30.0], "elements": "Si O O O O Si Si O O O Si O Si O O Si Si O Si Si O O O O O O O Si O O Si O O O O O O O Si O Si Si O O Si O Si O O O O Si O O O O Si O O O Si O O Si O O Si O O Si Si Si O Hf Hf O O O O O O O O Hf O Hf O O O O O Hf O Hf O Hf O O O O O Hf Hf O O Hf Hf O O O O O Hf Hf O O O O Hf Hf O O O O Hf Hf O O O O Hf Hf O O Hf Hf O Hf Hf O O O Hf O O Ac O Ce Ce O O O Ce O O O O O Ac Ce O Ce Ce O O O O", "tags": "00000101101101110010101010110010110000110110010101101101111000011010010022122212111111222121212112212111221211122211112212211211122222211221221111111111111111111111111", "positions_angstrom": [[2.89, 8.423, 6.018], [7.888, 6.806, 6.367], [8.286, 2.009, 7.345], [9.665, 8.575, 5.87], [4.387, 8.602, 5.443], [0.021, 3.42, 14.23], [6.776, 9.222, 8.9], [4.181, 3.061, 10.177], [0.686, 4.182, 12.93], [8.072, 8.752, 8.036], [7.158, 10.091, 13.472], [2.245, 0.469, 14.396], [1.938, 3.24, 7.085], [7.49, 10.488, 9.664], [9.133, 4.179, 14.552], [9.218, 5.054, 9.995], [1.843, 8.073, 8.56], [3.144, 2.26, 6.606], [1.721, 7.005, 14.143], [1.388, 6.0, 6.56], [6.465, 1.976, 10.77], [4.971, 0.527, 5.853], [6.718, 0.805, 14.457], [1.742, 9.541, 5.661], [8.654, 5.704, 11.253], [8.966, 5.626, 8.555], [5.426, 7.324, 12.549], [2.309, 4.352, 12.815], [0.643, 9.047, 8.018], [0.4, 2.81, 6.781], [10.464, 2.227, 10.167], [2.182, 4.626, 6.322], [3.676, 9.162, 11.623], [2.484, 4.608, 11.186], [7.006, 9.18, 5.608], [5.868, 2.868, 6.298], [1.496, 6.551, 8.092], [10.315, 5.756, 6.263], [0.802, 0.355, 13.639], [5.984, 8.458, 10.137], [8.16, 8.385, 6.442], [7.777, 0.952, 10.932], [0.954, 3.789, 15.538], [10.125, 0.452, 6.391], [8.85, 5.644, 6.931], [1.494, 2.215, 10.728], [0.329, 9.528, 6.48], [1.296, 10.286, 12.099], [4.987, 1.571, 8.357], [10.168, 3.822, 9.851], [1.542, 7.766, 12.684], [9.874, 1.693, 7.362], [7.593, 8.73, 14.174], [5.861, 9.934, 12.391], [2.157, 7.042, 5.583], [6.79, 5.959, 15.032], [5.247, 8.604, 11.626], [10.336, 9.793, 14.307], [4.475, 1.766, 15.469], [5.635, 9.435, 7.773], [4.702, 1.822, 6.764], [6.578, 3.609, 8.659], [3.113, 8.473, 7.635], [2.053, 8.894, 11.658], [5.386, 0.014, 17.32], [1.97, 3.516, 8.67], [2.575, 3.356, 10.176], [10.328, 1.296, 8.847], [8.047, 4.34, 6.467], [5.578, 2.556, 9.521], [7.188, 3.207, 7.189], [5.518, 9.542, 6.16], [3.462, 2.052, 22.729], [10.461, 0.582, 24.122], [10.48, 4.512, 20.466], [6.958, 2.052, 22.734], [5.207, 4.54, 24.499], [5.213, 6.981, 24.55], [8.713, 8.58, 20.905], [5.214, 9.789, 24.495], [5.625, 3.045, 17.405], [6.915, 1.558, 19.156], [9.612, 5.862, 19.368], [5.036, 2.256, 19.298], [1.767, 8.631, 20.864], [1.847, 7.408, 19.122], [10.459, 4.58, 22.542], [10.456, 7.303, 22.737], [10.467, 9.831, 22.538], [3.277, 3.573, 18.744], [1.714, 9.786, 24.493], [5.286, 7.811, 18.892], [3.459, 4.581, 22.544], [6.427, 1.354, 16.473], [10.46, 2.055, 22.736], [3.445, 10.062, 20.469], [7.053, 9.006, 18.903], [3.46, 7.301, 22.74], [8.708, 4.54, 24.498], [8.936, 3.265, 20.716], [6.964, 7.299, 22.731], [1.696, 2.03, 19.023], [8.502, 7.455, 19.139], [8.765, 7.068, 17.108], [1.714, 1.728, 24.546], [3.462, 0.582, 24.12], [3.338, 4.754, 20.409], [8.706, 6.984, 24.557], [6.73, 6.36, 19.019], [3.486, 0.971, 18.943], [8.788, 0.63, 20.474], [3.466, 9.826, 22.539], [6.96, 5.833, 24.126], [8.708, 3.17, 23.024], [5.188, 8.692, 20.813], [0.261, 6.703, 14.757], [8.135, 0.168, 12.295], [1.732, 3.342, 20.838], [6.959, 0.584, 24.125], [8.709, 8.42, 23.022], [4.99, 3.549, 20.795], [1.707, 4.536, 24.498], [8.714, 9.792, 24.49], [8.288, 3.952, 17.602], [8.854, 2.159, 18.869], [1.709, 8.417, 23.022], [1.357, 6.176, 17.593], [10.49, 0.862, 18.699], [4.44, 5.143, 15.976], [5.208, 1.733, 24.552], [5.209, 3.172, 23.024], [5.213, 8.418, 23.023], [1.704, 6.978, 24.552], [6.96, 9.829, 22.541], [10.455, 5.832, 24.128], [6.959, 10.283, 20.473], [1.661, 0.641, 20.592], [1.711, 3.17, 23.022], [3.457, 5.831, 24.129], [2.646, 5.69, 13.688], [8.708, 1.732, 24.551], [6.961, 4.577, 22.543], [10.46, 9.978, 20.388], [0.186, 3.47, 18.656], [5.365, 7.475, 16.905], [8.607, 6.48, 13.641], [8.36, 1.103, 17.016], [3.247, 10.236, 16.637], [3.212, 3.529, 16.191], [3.182, 3.127, 13.396], [3.852, 6.401, 19.387], [1.83, 8.297, 10.144], [4.208, 0.895, 13.586], [9.118, 1.87, 10.945], [1.593, 5.909, 20.454], [2.751, 7.749, 15.123], [3.396, 8.831, 18.763], [5.158, 0.736, 20.749], [9.678, 9.531, 16.5], [10.174, 5.175, 16.984], [0.088, 1.839, 13.764], [6.577, 5.227, 17.031], [4.887, 7.301, 14.826], [2.161, 1.859, 17.006], [10.428, 8.507, 18.934], [1.463, 9.521, 16.957], [4.542, 9.63, 14.695]]}, "structure_after_r2SCAN": {"cell_angstrom": [10.5, 10.5, 30.0], "elements": "Si O O O O Si Si O O O Si O Si O O Si Si O Si Si O O O O O O O Si O O Si O O O O O O O Si O Si Si O O Si O Si O O O O Si O O O O Si O O O Si O O Si O O Si O O Si Si Si O Hf Hf O O O O O O O O Hf O Hf O O O O O Hf O Hf O Hf O O O O O Hf Hf O O Hf Hf O O O O O Hf Hf O O O O Hf Hf O O O O Hf Hf O O O O Hf Hf O O Hf Hf O Hf Hf O O O Hf O O Ac O Ce Ce O O O Ce O O O O O Ac Ce O Ce Ce O O O O", "tags": "00000101101101110010101010110010110000110110010101101101111000011010010022122212111111222121212112212111221211122211112212211211122222211221221111111111111111111111111", "positions_angstrom": [[2.89, 8.423, 6.018], [7.888, 6.806, 6.367], [8.286, 2.009, 7.345], [9.665, 8.575, 5.87], [4.387, 8.602, 5.443], [-0.114, 3.175, 14.053], [6.776, 9.222, 8.9], [4.179, 3.074, 10.16], [0.561, 4.028, 12.816], [8.072, 8.752, 8.036], [7.114, 9.928, 13.395], [2.118, 0.266, 14.264], [1.938, 3.24, 7.085], [7.465, 10.479, 9.672], [8.997, 3.902, 14.438], [9.246, 5.035, 9.975], [1.843, 8.073, 8.56], [3.144, 2.26, 6.606], [1.544, 6.883, 14.105], [1.388, 6.0, 6.56], [6.443, 1.962, 10.765], [4.971, 0.527, 5.853], [6.525, 0.564, 14.382], [1.742, 9.541, 5.661], [8.665, 5.699, 11.214], [8.966, 5.626, 8.555], [5.307, 7.121, 12.375], [2.189, 4.213, 12.79], [0.643, 9.047, 8.018], [0.4, 2.81, 6.781], [10.461, 2.199, 10.182], [2.182, 4.626, 6.322], [3.649, 9.099, 11.516], [2.436, 4.567, 11.187], [7.006, 9.18, 5.608], [5.868, 2.868, 6.298], [1.496, 6.551, 8.092], [10.315, 5.756, 6.263], [0.684, 0.165, 13.508], [5.973, 8.367, 10.053], [8.16, 8.385, 6.442], [7.754, 0.942, 10.943], [0.801, 3.444, 15.38], [10.125, 0.452, 6.391], [8.85, 5.644, 6.931], [1.507, 2.16, 10.701], [0.329, 9.528, 6.48], [1.201, 10.159, 11.957], [4.987, 1.571, 8.357], [10.171, 3.79, 9.837], [1.57, 7.68, 12.662], [9.874, 1.693, 7.362], [7.601, 8.578, 14.078], [5.878, 9.734, 12.272], [2.157, 7.042, 5.583], [6.445, 5.605, 14.776], [5.196, 8.449, 11.524], [10.249, 9.591, 14.177], [4.293, 1.4, 15.364], [5.635, 9.435, 7.773], [4.702, 1.822, 6.764], [6.578, 3.609, 8.659], [3.113, 8.473, 7.635], [2.027, 8.796, 11.617], [5.102, -0.52, 17.068], [1.97, 3.516, 8.67], [2.568, 3.33, 10.171], [10.328, 1.296, 8.847], [8.047, 4.34, 6.467], [5.575, 2.563, 9.519], [7.188, 3.207, 7.189], [5.518, 9.542, 6.16], [3.142, 1.529, 22.489], [10.141, 0.058, 23.882], [10.167, 3.992, 20.24], [6.637, 1.528, 22.494], [4.886, 4.016, 24.259], [4.892, 6.457, 24.31], [8.38, 8.056, 20.668], [4.893, 9.265, 24.256], [5.3, 2.642, 17.302], [6.58, 1.017, 18.825], [9.226, 5.293, 19.139], [4.72, 1.772, 19.14], [1.456, 8.118, 20.601], [1.561, 6.945, 18.829], [10.138, 4.056, 22.302], [10.136, 6.78, 22.497], [10.146, 9.308, 22.298], [2.95, 3.075, 18.544], [1.394, 9.263, 24.253], [4.985, 7.316, 18.667], [3.138, 4.057, 22.304], [6.166, 0.923, 16.44], [10.139, 1.531, 22.496], [3.145, 9.558, 20.244], [6.768, 8.481, 18.654], [3.139, 6.778, 22.5], [8.387, 4.016, 24.258], [8.621, 2.739, 20.476], [6.643, 6.776, 22.491], [1.384, 1.505, 18.816], [8.192, 6.932, 18.92], [8.419, 6.464, 16.862], [1.393, 1.204, 24.306], [3.142, 0.058, 23.881], [2.999, 4.278, 20.19], [8.385, 6.46, 24.317], [6.407, 5.834, 18.804], [3.195, 0.478, 18.734], [8.46, 0.106, 20.232], [3.145, 9.302, 22.299], [6.64, 5.31, 23.886], [8.388, 2.646, 22.784], [4.904, 8.188, 20.577], [0.066, 6.582, 14.622], [8.088, 0.158, 12.303], [1.415, 2.831, 20.608], [6.638, 0.06, 23.885], [8.389, 7.896, 22.782], [4.672, 3.074, 20.589], [1.387, 4.012, 24.258], [8.393, 9.269, 24.25], [7.963, 3.418, 17.318], [8.564, 1.62, 18.662], [1.388, 7.894, 22.782], [1.06, 5.684, 17.36], [10.188, 0.324, 18.496], [4.221, 4.714, 15.838], [4.887, 1.209, 24.312], [4.888, 2.648, 22.784], [4.892, 7.894, 22.783], [1.383, 6.455, 24.312], [6.64, 9.306, 22.301], [10.134, 5.308, 23.888], [6.648, 9.74, 20.243], [1.354, 0.12, 20.374], [1.39, 2.646, 22.782], [3.136, 5.308, 23.889], [2.486, 5.559, 13.676], [8.387, 1.209, 24.311], [6.64, 4.054, 22.303], [10.151, 9.446, 20.16], [-0.131, 2.939, 18.43], [5.128, 7.02, 16.683], [8.394, 6.224, 13.597], [8.122, 0.606, 16.814], [2.959, 9.75, 16.416], [2.967, 3.063, 16.091], [3.044, 2.978, 13.346], [3.562, 5.888, 19.141], [1.789, 8.182, 10.132], [4.128, 0.59, 13.456], [9.094, 1.856, 10.93], [1.258, 5.406, 20.147], [2.567, 7.564, 15.139], [3.15, 8.333, 18.546], [4.873, 0.234, 20.54], [9.44, 9.077, 16.313], [9.842, 4.656, 16.812], [-0.04, 1.636, 13.52], [6.257, 4.756, 16.846], [4.628, 6.81, 14.619], [1.852, 1.359, 16.81], [10.079, 7.949, 18.718], [1.229, 8.953, 16.959], [4.342, 9.289, 14.393]]}, "run_times": ["melt and quench of 2 cells with the learned potential PET-MAD, 64 runs (167 atoms): 2,176 to 5,663 s each on 4 vCPUs (AMD EPYC, Intel Xeon).", "r²SCAN relaxation, 126 runs (167 atoms): 623 to 8,731 s each on 16 vCPUs (AMD EPYC, Intel Xeon).", "HSE06 single point, 4 runs (167 atoms): 1,169 to 1,828 s each on 16 vCPUs (AMD EPYC, Intel Xeon).", "r²SCAN relaxation, with no result as it passed its time limit: 21,604 s on 16 vCPUs (Intel Xeon)."]}